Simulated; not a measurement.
{"formula": "BaSn2S3", "space_group": "Pm", "property": "effective masses", "method": {"name": "r²SCAN+rVV10 without spin–orbit coupling or phonons, as the bare bands' conductivity masses, averaged over each edge's carriers at 300 K", "program": "The DFT code and BoltzTraP2 26.3.1", "known_error": "In our tests against HSE06 with spin–orbit coupling, r²SCAN's mean masses were 8% off for the electrons of 12 semiconductors and 13% off for the holes of nine, which were mostly too light."}, "notes": ["A carrier's mass is the harmonic mean over directions.", "The distance to the next band is the least at one k-point, among the states within 0.1 eV of the edge.", "Spin–orbit coupling on its heavy atoms can change the masses markedly.", "Coordinates of k are in the reciprocal axes of the conventional cell."], "caution": "The crystal's structure or ground state is in some doubt; see the notes after the results.", "structure": {"cell": {"a": 11.63, "b": 4.198, "c": 13.129, "beta": 90.43}, "sites": [["Ba", "1a", 0, 0, 0], ["Ba", "1a", -0.0002, 0, 0.6709], ["Ba", "1a", 0.0075, 0, 0.3323], ["Ba", "1a", 0.5071, 0, 0.4446], ["Sn", "1a", 0.5109, 0, 0.76], ["Sn", "1a", 0.4917, 0, 0.0986], ["Sn", "1b", 0.2387, 0.5, 0.6049], ["Sn", "1b", 0.2464, 0.5, 0.9254], ["Sn", "1b", 0.2487, 0.5, 0.254], ["Sn", "1b", 0.7201, 0.5, 0.8609], ["Sn", "1b", 0.7299, 0.5, 0.1899], ["Sn", "1b", 0.7385, 0.5, 0.5129], ["S", "1a", 0.2368, 0, 0.482], ["S", "1a", 0.2475, 0, 0.1278], ["S", "1a", 0.256, 0, 0.8001], ["S", "1a", 0.7211, 0, 0.6384], ["S", "1a", 0.7266, 0, 0.9836], ["S", "1a", 0.7379, 0, 0.3176], ["S", "1b", 0.4546, 0.5, 0.6308], ["S", "1b", 0.4553, 0.5, 0.9653], ["S", "1b", 0.4564, 0.5, 0.2767], ["S", "1b", 0.9365, 0.5, 0.8333], ["S", "1b", 0.9482, 0.5, 0.1666], ["S", "1b", 0.9497, 0.5, 0.5022]], "relaxed_in": "r²SCAN+rVV10", "starting_structure": "a calculated one from the Alexandria database"}, "values": {"electron_mass_mₑ": 0.47, "electron_masses_by_direction_mₑ": {"along b": 0.32, "at 10° from c": 0.44, "at 10° from the normal to the bc plane": 1.0}, "electron_density_of_states_mass_mₑ": 0.49, "effective_density_of_conduction_states_at_300_K_per_cm3": 8.5e+18, "conduction_bottom_at": "zone-boundary point k = (0, 0, 0.5)", "distance_to_the_next_conduction_band_eV": 0.23, "hole_mass_mₑ": 0.55, "hole_masses_by_direction_mₑ": {"at 3° from c": 0.39, "along b": 0.48, "at 3° from the normal to the bc plane": 1.2}, "hole_density_of_states_mass_mₑ": 0.56, "effective_density_of_valence_states_at_300_K_per_cm3": 1.1e+19, "valence_top_at": "zone-boundary point k = (0, 0, 0.5)", "distance_to_the_next_valence_band_eV": 0.37}, "ground_state": {"method": "r²SCAN+rVV10", "program": "dft", "energy_above_hull_meV_per_atom": 53, "magnetic_order": "none"}, "notes_on_the_results": {"notes": ["The remaining notes are on the crystal's structure and ground state.", "The crystal lies 53 meV per atom above another structure of this formula, a measured one (COD 2106925) in space group P2_1/m.", "At its size, the gap in r²SCAN+rVV10 is typically 20 to 40% too narrow, by our tests, and can be under half the real one."]}, "run_times": {"this_property": ["r²SCAN+rVV10 single point with band energies, 6 runs (24 atoms, 48 k-points): from 35 s (bands at 30 k-points) to 1.9 min (bands at 320 k-points) on 16 vCPUs (AMD EPYC), summing to 6.7 min.", "BoltzTraP2, band interpolation and Boltzmann transport (24 atoms, 4 bands, 541 irreducible k-points): 12 s on 4 vCPUs (AMD EPYC).", "Together these used 1.8 vCPU-hours."]}}